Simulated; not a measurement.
{"formula": "PbTe", "space_group": "Fm-3m", "property": "point defect", "of": {"defect": "N on Te's site"}, "method": {"name": "HSE06 supercell at one k-point, with the atoms held where r²SCAN+rVV10 left them after a search in PBEsol, and corrected for its size", "program": "VASP 6.6.1, with our DFT code for the band gap and the permittivities, and pydefect 0.10.1 for the correction", "known_error": "Only two deep acceptors' levels were checked, which were 0.06 and 0.13 eV deeper than measured."}, "notes": ["Charges from +3 to −1 were calculated, in a supercell of 54 atoms whose images lie 13.8 Å apart. There, at one mean-value k-point, away from Γ, VASP relaxed 14 defect structures with PBEsol, and then, with r²SCAN+rVV10, the best at each charge that the defect held. A relaxation stops, often at its first step in the second functional, once it is predicted to gain under 4 meV more in the first or 8 meV in the second, and that gain is counted. One that runs out of steps may have up to 50 meV left. The size correction (after Kumagai and Oba) uses a static permittivity of over 200.", "The remaining notes are on the crystal's structure and ground state.", "The ground state's two gaps alone don't show whether spin–orbit coupling has inverted the bands.", "Without spin–orbit coupling, the gap in r²SCAN+rVV10 of a compound of Pb, Bi or Po can be far wider than the real one, as it is in PbTe and Bi₂Te₃.", "With spin–orbit coupling a gap in r²SCAN+rVV10 is usually too narrow, unless the bands are inverted, so it needn't be nearer the real one than the gap without."], "caution": "Some of these results are doubtful; see the notes after them.", "values": {"host_band_gap_eV": 1.15}, "structure": {"cell": {"a": 6.49}, "sites": [["Pb", "4a", 0, 0, 0], ["Te", "4b", 0.5, 0.5, 0.5]], "relaxed_in": "r²SCAN+rVV10", "starting_structure": "a calculated one from the Materials Project"}, "ground_state": {"method": "r²SCAN+rVV10", "program": "our DFT code", "energy_above_hull_meV_per_atom": 0, "magnetic_order": "none"}, "repeats": [{"of": "the study of a defect in HSE06", "report": ["Where the record gives no value, any figure that this repeat has for it isn't a value either.", "Our DFT code repeated one HSE06 run for each charge that counts, on the structure that was picked from VASP's runs, with its own PAW files. Counting from the valence-band top, it has (0/−1) shallow, under 0.01 eV from the valence-band top by a hydrogen-like model, where VASP has (+3/−1) unsettled at 0.02 eV. VASP's values are in brackets. Any hydrogen-like estimate comes from our DFT code's own mass. The gap, the step from the supercell's k-point to the true valence-band top and the permittivity weren't repeated. Our DFT code's orbitals weren't examined, so VASP's runs decide which states count. A shallow level is a hydrogen-like estimate, and the search for a deeper state wasn't repeated.", "The repeat doesn't remove any doubt that the notes give."], "run_times": {"this_calculation": ["Our DFT code, HSE06 single point, 4 runs (54 atoms, 1 k-point): from 1.8 min to 6.6 min (spin-polarised, charged cell) on 16 vCPUs (AMD EPYC), summing to 16 min.", "pydefect, finite-size charge corrections, 3 runs: 2 s each on 4 vCPUs (AMD EPYC), summing to 6 s.", "Our DFT code, r²SCAN+rVV10 single point with band energies (2 atoms, 7×7×7 k-mesh, bands at 26 k-points): 4 s on 4 vCPUs (AMD EPYC).", "Together these used 4.2 vCPU-hours."]}}], "notes_on_the_results": {"notes": ["VASP then ran HSE06 on four of the defect's structures and on the perfect cell, with the atoms held. Those are the states that were stable in r²SCAN or might become so, and the hybrid hasn't tested any other charge. The valence-band top is the perfect cell's highest level, moved by r²SCAN's step from its k-point to the true top, and the gap of 1.1 eV is HSE06's by our DFT code. These values leave out spin–orbit coupling, which narrows the ground state's gap by 0.93 eV.", "As the Fermi level rises through the gap, the defect's charge seems to go from +3 to −1. (+3/−1) isn't settled: at a charge of +1, a further electron may well be held like the one before it, but this method can't show by how much. The charge of −1 may not be stable at all, since the state at a charge of +1 may lie lower.", "Counting from the valence-band top, the study from r²SCAN+rVV10's energies, in the same gap, has (0/−1) shallow, under 0.01 eV from the valence-band top by a hydrogen-like model.", "At a charge of −1, it has 3 Pb at 2.31 Å, where Te had 6 Pb at 3.25 Å (of which 3 Pb are now 3.52 to 3.69 Å away), and lies 0.5 Å off the site, and 3 Pb atoms have moved 0.6 to 0.8 Å towards the defect's site. At a charge of +3, with two unpaired electrons and 46% of the atoms' spin on one N, it has 1 Te at 1.99 Å and 2 Pb at 2.39 to 2.45 Å, where Te had 6 Pb at 3.25 Å (of which 4 Pb are now 4.36 to 5.97 Å away), and lies 2.9 Å off the site.", "In HSE06 some of the charge is in a band at a charge of 0, so that state is left out.", "At a charge of +3 a carrier has a wide orbital, which in so small a cell gains up to 0.07 eV too much by exchange with itself, so it may be bound that much less.", "These further numbers aren't settled. By HSE06's own states, at +3, +2, 0 and −1, (+3/−1) lies 0.02 eV above the valence-band top. The energy of so spread a hole depends on the cell. At its one k-point, the perfect crystal's highest filled level lies 0.29 eV below the valence-band top, and the hole gains up to 0.07 eV by exchange with itself.", "Each charge's spin was chosen in PBEsol, at a k-point that splits degenerate levels, so a higher one may be the true one. At a charge of +3 it has moved so far that it is really an interstitial beside a vacancy. Only the nearest neighbours are listed, so longer bonds may be left out.", "The remaining notes are on the crystal's structure and ground state.", "The crystal's relaxation began in space group Pnma with 8 atoms in the primitive cell, and ended within 0.03 Å of the higher symmetry of space group Fm-3m."]}, "run_times": {"this_property": ["Our DFT code, r²SCAN single point, 2 runs (2 atoms): 5 s (5×5×5 k-mesh) and 5 s (8×8×8 k-mesh) on 4 vCPUs (AMD EPYC).", "Our DFT code, r²SCAN single point with band energies, 3 runs (2 atoms): from 5 s (7×7×7 k-mesh, bands at 4 k-points) to 6 s (5×5×5 k-mesh, bands at 13 k-points) on 4 vCPUs (AMD EPYC), summing to 17 s.", "Our DFT code, HSE06 single point with band energies (2 atoms, 6×6×6 k-mesh, bands at 1 k-point): 8 s on 16 vCPUs (AMD EPYC).", "Our DFT code, r²SCAN DFPT Γ-point phonons, permittivity and Born charges with their ground state (2 atoms, 7×7×7 k-mesh, 11×11×11 k-mesh for the density and further k-points of its own for the field's response): 56 s on 4 vCPUs (AMD EPYC).", "Our DFT code, r²SCAN DFPT Γ-point phonons with their ground state (2 atoms, 11×11×11 k-mesh): 16 s on 4 vCPUs (AMD EPYC).", "pydefect, finite-size charge corrections, 18 runs: 1 to 2 s each on 4 vCPUs, summing to 32 s.", "Its runs, timed or not, include those on the perfect crystal, and the semilocal search for the defect's structures."]}}